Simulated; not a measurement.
{"formula": "Bi5O7Br", "space_group": "Cmce", "property": "effective masses", "method": {"name": "r²SCAN+rVV10 without spin–orbit coupling or phonons, as the bare bands' conductivity masses, averaged over each edge's carriers at 300 K", "program": "The DFT code and BoltzTraP2 26.3.1", "known_error": "Without spin–orbit coupling, masses in compounds of Tl, Pb, Bi, Po or At can be far off, and in our tests on two lead chalcogenides were about four times the measured ones or more."}, "notes": ["A carrier's mass is the harmonic mean over directions.", "The distance to the next band is the least at one k-point, among the states within 0.1 eV of the edge.", "Spin–orbit coupling on its heavy atoms can change the masses markedly.", "Coordinates of k are in the reciprocal axes of the conventional cell.", "The remaining notes are on the crystal's structure and ground state.", "Without spin–orbit coupling, a wide gap in r²SCAN+rVV10 of an oxide of Bi is typically within about 10% of the measured edge of absorption.", "With spin–orbit coupling a gap in r²SCAN+rVV10 is usually too narrow, so it needn't be nearer the real one than the gap without."], "caution": "Some of these results are doubtful; see the notes after them.", "structure": {"cell": {"a": 16.069, "b": 5.283, "c": 22.917}, "sites": [["Bi", "8f", 0, 0.2145, 0.199], ["Bi", "16g", 0.1678, 0.228, 0.5599], ["Bi", "16g", 0.1747, 0.1997, 0.3108], ["O", "8e", 0.25, 0.4887, 0.25], ["O", "16g", 0.0811, 0.0253, 0.7461], ["O", "16g", 0.1851, 0.2106, 0.6508], ["O", "16g", 0.2061, 0.1556, 0.4479], ["Br", "8f", 0, 0.1854, 0.4025]], "relaxed_in": "r²SCAN+rVV10", "starting_structure": "a measured one from the Crystallography Open Database"}, "values": {"electron_mass_mₑ": 0.98, "electron_masses_by_direction_mₑ": {"along c": 0.64, "along a": 1.1, "along b": 1.6}, "electron_density_of_states_mass_mₑ": 1.6, "effective_density_of_conduction_states_at_300_K_per_cm3": 5e+19, "conduction_bottom_at": "near k = (1, 0.43, 0)", "distance_to_the_next_conduction_band_eV": 0.03, "hole_mass_mₑ": 2.3, "hole_masses_by_direction_mₑ": {"along b": 1.7, "along a": 1.9, "along c": 5.5}, "hole_density_of_states_mass_mₑ": 3.4, "effective_density_of_valence_states_at_300_K_per_cm3": 1.6e+20, "valence_top_at": "near k = (1, 0.43, 0)", "distance_to_the_next_valence_band_eV": 0.0}, "ground_state": {"method": "r²SCAN+rVV10", "program": "dft", "energy_above_hull_meV_per_atom": 1, "magnetic_order": "none"}, "notes_on_the_results": {"notes": ["With spin–orbit coupling the conduction bottom is at Γ, so the electrons' masses may differ from these.", "The remaining notes are on the crystal's structure and ground state.", "Learned potentials relaxed some other structures of this formula and put them higher, and DFT didn't calculate them, so one may still be lower.", "The ground state's band edges weren't searched for again with spin–orbit coupling, so its gap with that may be too wide."]}, "run_times": {"this_property": ["r²SCAN+rVV10 single point with band energies, 7 runs (52 atoms, 12 k-points): from 17 s (bands at 1 k-point) to 4.3 min (bands at 320 k-points) on 16 vCPUs, summing to 14 min.", "BoltzTraP2, band interpolation and Boltzmann transport (52 atoms, 18 bands, 556 irreducible k-points): 7 s on 4 vCPUs (AMD EPYC).", "Together these used 3.9 vCPU-hours."]}}